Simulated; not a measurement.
{"formula": "Zr3Rh2Si4", "space_group": "C2/m", "property": "plasma frequency and Fermi velocity", "method": {"name": "r²SCAN", "program": "The DFT code and BoltzTraP2 26.3.1", "known_error": "In our tests on 28 metals, its plasma frequencies missed the measured ones by 13% in the median and were mostly too high, most of all in the magnets Fe and FeSn, at 1.7 and 2.6 times the measured."}, "notes": ["BoltzTraP2 interpolated the bands from 3172 irreducible k-points. The sums over the Fermi surface are at 300 K, without spin–orbit coupling. The plasma frequency is Drude's, unscreened. All electrons are taken to have one mean free path λ, which isn't calculated. Correlations that make electrons heavier are left out."], "structure": {"cell": {"a": 10.284, "b": 3.951, "c": 7.703, "beta": 109.82}, "sites": [["Zr", "2a", 0, 0, 0], ["Zr", "4i", 0.3778, 0, 0.302], ["Rh", "4i", 0.3145, 0, 0.6429], ["Si", "4i", 0.0796, 0, 0.4073], ["Si", "4i", 0.283, 0, 0.9309]], "relaxed_in": "r²SCAN", "starting_structure": "a calculated one from the Alexandria database"}, "values": {"plasma_frequency_eV": 2.85, "rms_fermi_velocity_1e5_m_per_s": 3.71, "resistivity_times_mean_free_path_1e-16_ohm_m2": 24.5, "lowest_plasma_frequency_eV": 2.11, "highest_plasma_frequency_eV": 3.26, "resistivity_times_mean_free_path_along_best_axis_1e-16_ohm_m2": 19.7, "resistivity_times_mean_free_path_along_worst_axis_1e-16_ohm_m2": 38.9}, "ground_state": {"method": "r²SCAN", "program": "dft", "energy_above_hull_meV_per_atom": 42, "magnetic_order": "none"}, "notes_on_the_results": {"notes": ["The plasma frequency is 3.26 eV at 9° from a, 3.04 along b and 2.11 at 9° from the normal to the ab plane, with a root mean square of 2.85. On their own k-mesh, these sums have 0.37 states per eV and atom at the Fermi level.", "The resistivity times λ is 19.7 × 10⁻¹⁶ Ω m² at 7° from a, 21.7 along b and 38.9 at 7° from the normal to the ab plane, with a harmonic mean of 24.5."]}, "run_times": {"this_property": ["r²SCAN single point with band energies, 8 runs (9 atoms, 375 k-points): from 8 s (bands at 404 k-points) to 29 s (bands at 1,586 k-points) on 16 vCPUs (AMD EPYC), summing to 2.0 min.", "BoltzTraP2, band interpolation and Boltzmann transport, 3 runs (9 atoms): from 2 s (4 bands, 134 irreducible k-points) to 6 s (5 bands, 1,014 irreducible k-points) on 4 vCPUs (AMD EPYC), summing to 11 s.", "BoltzTraP2, band interpolation and Boltzmann transport (9 atoms, 5 bands, 3,172 irreducible k-points): 27 s on 32 vCPUs (AMD EPYC).", "Together these used 47 vCPU-minutes."]}}